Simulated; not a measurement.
{"formula": "CeZnGeH", "space_group": "P3m1", "property": "Bader charges", "method": {"name": "r²SCAN, with Bader's analysis of the density", "program": "our DFT code", "known_error": "In our tests on over 100 crystals, our DFT code's and VASP's mean charges of an element differed by 0.01 e in the median, and by about 0.3 e at most, in perchlorates, where our DFT code's match a calculation with all the electrons."}, "notes": ["A Bader charge is not an oxidation state: in a salt it's usually smaller, and in an alloy it also counts how the atoms share the space.", "Our own script averages the atoms' charges, and gives any maximum of the density on a bond between two like atoms of a non-metal or metalloid to those atoms.", "The remaining notes are on the crystal's structure and ground state.", "r²SCAN leaves the 4f electron of trivalent Ce at the Fermi level, which can make an insulator a metal. A partly filled 4f shell has several states in r²SCAN, and a calculation can end in one that is up to 0.1 eV per atom above the lowest.", "Beside the open 4f shell of trivalent Ce, Eu or Yb, the gap in r²SCAN usually opens at the 4f levels, and was 4 to 8 times too narrow in our tests on five oxides.", "r²SCAN can choose the wrong magnetic order, or give one to a crystal that really has none."], "structure": {"cell": {"a": 4.226, "c": 4.392}, "sites": [["Ce", "1a", 0, 0, 0], ["Zn", "1b", "1/3", "2/3", 0.4713], ["Ge", "1c", "2/3", "1/3", 0.5389], ["H", "1b", "1/3", "2/3", 0.0585]], "relaxed_in": "r²SCAN", "starting_structure": "a calculated one, made by putting other elements into a structure from the Materials Project or the Crystallography Open Database and relaxing it with the learned potential PET-OMat"}, "values": {"mean_charges_e": {"Ce": 1.58, "Zn": 0.12, "Ge": -1.15, "H": -0.55}, "mean_basin_volumes_Å3": {"Ce": 21.0, "Zn": 14.6, "Ge": 25.5, "H": 6.8}}, "ground_state": {"method": "r²SCAN", "program": "our DFT code", "energy_above_hull_meV_per_atom": 0, "magnetic_order": "antiferromagnetic"}, "run_times": {"this_property": ["Our DFT code, r²SCAN single point with Bader charges (16 atoms, 288 k-points, spin-polarised): 4.8 min on 16 vCPUs (AMD EPYC)."]}}